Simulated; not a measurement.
{"formula": "Ra2CoB6O12", "space_group": "R-3", "property": "band gap", "method": {"name": "HSE06, without phonons or spin–orbit coupling, but for the values that name the coupling", "program": "dft", "known_error": "In our tests on 44 magnetic insulators of 3d metals, HSE06 missed the measured gap, mostly an edge of absorption, by 0.7 eV on average, and was usually too wide."}, "notes": ["Excitations within a partly filled d shell can absorb light far below this gap.", "That is with the moments along c, and is only an estimate, since a magnet's band edges may be other states in the two methods.", "Coordinates of k are in the reciprocal axes of the conventional cell.", "The remaining notes are on the crystal's structure and ground state.", "Nearly all the compounds of Ra from which the hull is built are copies of like elements' compounds, so a missing competing phase is likelier than usual.", "r²SCAN+U can choose the wrong magnetic order, or give one to a crystal that really has none."], "caution": "The crystal's structure or ground state is in some doubt; see the notes after the results.", "values": {"band_gap_eV": 5.02, "gap_type": "direct", "valence_top_at": "Γ", "conduction_bottom_at": "Γ", "least_direct_gap_eV": 5.02, "band_gap_with_spin_orbit_eV": 5.01, "sizes_of_the_largest_moments_within_atomic_spheres_μB": {"Co": 2.69}}, "structure": {"cell": {"a": 7.184, "c": 16.841}, "sites": [["Ra", "6c", 0, 0, 0.2126], ["Co", "3a", 0, 0, 0], ["B", "18f", 0.0582, 0.2222, 0.5896], ["O", "18f", 0.0128, 0.7708, 0.0787], ["O", "18f", 0.0549, 0.2127, 0.41]], "relaxed_in": "r²SCAN+U (U = 2.3 eV on Co)", "starting_structure": "a guess, made by putting other elements into another crystal's structure, with its cell estimated from like compounds, by learned potentials and a fit to DFT's volumes"}, "ground_state": {"method": "r²SCAN+U", "program": "dft", "energy_above_hull_meV_per_atom": 0, "band_gap_eV": 3.92, "band_gap_with_spin_orbit_eV": 3.91, "magnetic_order": "ferromagnetic", "kind_of_order_is_decided_in_this_method": false}, "notes_on_the_results": {"notes": ["Both edges belong to the minority spin.", "The conduction bands are as low at a point near k = (0.13, 0.1, 0.65), to within 0.01 eV.", "The gap with spin–orbit coupling is HSE06's, less the 0.01 eV that the coupling takes from the gap in r²SCAN+U on this structure.", "The remaining notes are on the crystal's structure and ground state.", "The magnetic order is undecided, since the lowest states are too close to rank with confidence.", "The gap depends on the order: in r²SCAN+U and on the same k-points, another state, with opposed spins and no net moment, has a gap that is 0.05 eV wider."]}, "run_times": {"this_property": ["HSE06 single point with band energies (21 atoms, 3×3×3 k-mesh, bands at 8 k-points, spin-polarised): 64 s on 32 vCPUs (Intel Xeon)."]}}